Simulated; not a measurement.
{"formula": "TiV2Se4", "space_group": "C2/m", "property": "dielectric response", "method": {"name": "r²SCAN+U (U = 1.4 eV on Ti and 1 eV on V) finite displacements for the vibrations and the Born charges, by forces and Berry phases, and PBEsol+U (U = 2.4 eV on V) perturbation theory for the electronic permittivity, at 0 K, in its magnetic order", "program": "dft", "known_error": "In our tests on magnetic insulators, nearly all with a U, PBEsol's electronic permittivity on its own structures was typically 17% above the measured one (17 crystals, whose mean errors ran from 5 to 40%), and in CrN, where it stood in as it does here, both permittivities were about 35% above those of one measured film."}, "notes": ["The remaining notes are on the crystal's structure and ground state.", "r²SCAN can choose the wrong magnetic order, or give one to a crystal that really has none."], "caution": "Some of these results are doubtful; see the notes after them.", "values": {"static_permittivity": null, "electronic_permittivity": null, "ionic_permittivity": null, "refractive_index": null, "principal_refractive_indices": null, "birefringence": null, "reflectance_below_the_gap": null, "electronic_polarisability_Å3_per_formula_unit": null, "static_permittivity_tensor": null, "electronic_permittivity_tensor": null, "born_charges_e": null, "infrared_active_frequencies_cm-1": null, "permittivity_that_each_adds": null, "other_optical_frequencies_cm-1": null, "highest_polar_longitudinal_frequency_cm-1": null}, "structure": {"cell": {"a": 13.368, "b": 3.697, "c": 6.417, "beta": 118.92}, "sites": [["Ti", "2a", 0, 0, 0], ["V", "4i", 0.2549, 0, 0.2817], ["Se", "4i", 0.117, 0, 0.4508], ["Se", "4i", 0.3694, 0, 0.0324]], "relaxed_in": "r²SCAN", "starting_structure": "a calculated one from the Alexandria database"}, "ground_state": {"method": "r²SCAN", "program": "dft", "energy_above_hull_meV_per_atom": 28, "magnetic_order": "antiferromagnetic"}, "notes_on_the_results": {"notes": ["In r²SCAN the gap is under 0.3 eV, so the crystal was relaxed again in r²SCAN+U, with a U of 1.4 eV on Ti and 1 eV on V. These results are for that crystal, and the structure that is given is the one from which it began. The new cell is 2.8% larger, and its gap on the k-mesh is 0.36 eV.", "The numbers that follow are only as calculated, and are too unsure to count as results. In PBEsol+U the least direct gap is only 0.14 eV, under our limit of 0.3 eV, below which the response to a field may not be converged.", "Perturbation theory here doesn't take r²SCAN with spin, so the electronic permittivity is PBEsol+U's, on the same structure. HSE06 gave no electronic permittivity. The response to a field didn't converge with the k-points of our usual mesh, and no finer one was run. So PBEsol stood in for HSE06, with a U of 2.4 eV on V. In our tests PBEsol+U's value was 8 to 34% above HSE06's in seven magnets, and 81% in one with a narrow gap, so it doesn't compare well with another crystal's in HSE06.", "Electronic permittivity ε∞, with the ions held: 43.93 along b, and from 26.55 to 42.66 in the plane of a and c, with a mean of 37.71. Well below the gap and above the vibrations, the mean gives a refractive index of 6.141, and the birefringence is 1.476.", "Born charges in e, as means over directions: Ti +7.58 (principal values +2.86, +6.00 and +13.87), V +0.87 (principal values −1.17, +1.72 and +2.05), Se1 −2.59 (principal values −6.75, −1.39 and +0.37), Se2 −2.07 (principal values −3.33, −2.28 and −0.60).", "Static permittivity, with the ions free and the cell held: 59.7 along b, and from 29.1 to 92.2 in the plane of a and c, with a mean of 60.3. Of the 22.6 that the ions add to the mean permittivity, 11.6 comes from the vibration at 205 cm⁻¹ (kinetic energy 47% Se, 36% Ti and 16% V), 2.96 from that at 168 cm⁻¹ (57% Se and 43% Ti) and 2.47 from that at 210 cm⁻¹ (50% V and 44% Ti). The lowest vibration that adds 0.1 or more is at 114 cm⁻¹ (47% Se and 47% Ti), and adds 1.71. The polar vibrations' mean frequency, weighted by what each adds and taken over inverse squares, is 179 cm⁻¹.", "Optical vibrations at Γ, without the longitudinal shift, run from 100 to 272 cm⁻¹, and number 18. The lowest optical vibration's kinetic energy is 69% Se and 31% V, and the highest one's 58% Ti, 27% V and 16% Se. With the field that a long polar wave brings, the highest frequency in any direction is 297 cm⁻¹, and that vibration's kinetic energy is 68% Ti and 26% Se.", "A comparison in PBEsol, with a U of 2.4 eV on V, on the crystal relaxed again, gave no result. In PBEsol+U the crystal has no gap, so it screens a steady field completely. That relaxation, and any run in PBEsol with phonons or Berry phases, count in this record's times, but not in its values.", "The remaining notes are on the crystal's structure and ground state.", "Against the structure on which the magnetic orders were first compared, the lowest one's relaxation strains the crystal by up to 3.5% and shifts atoms by up to 0.12 Å.", "Calculated moments can open a gap as narrow as this crystal's in one that is really a metal, as r²SCAN's do in TaSe₂, though a real gap may also be wider."]}, "run_times": {"this_property": ["r²SCAN+U single point, 5 runs (7 atoms, spin-polarised): from 7 s (45 k-points, light settings) to 34 s (288 k-points) on 4 vCPUs (AMD EPYC), summing to 75 s.", "r²SCAN+U single point (7 atoms, 360 k-points, spin-polarised): 20 s on 16 vCPUs (AMD EPYC).", "r²SCAN+U search for the lowest filling of the orbitals, 2 runs (7 atoms, 30 k-points, spin-polarised, light settings): 11 to 36 s each on 4 vCPUs (AMD EPYC).", "r²SCAN+U relaxation (7 atoms, 135 k-points, spin-polarised, 6 steps): 17 s on 16 vCPUs (AMD EPYC).", "r²SCAN+U single point with band energies, 3 runs (7 atoms, 288 k-points, spin-polarised): from 15 s (bands at 26 k-points) to 27 s (bands at 239 k-points) on 16 vCPUs (AMD EPYC), summing to 61 s.", "r²SCAN+U finite-difference Γ-point phonons with their ground state (7 atoms, 288 k-points, spin-polarised): 7.4 min on 16 vCPUs (AMD EPYC).", "r²SCAN+U single point with Berry-phase polarisation, 15 runs (7 atoms, 600 k-points, spin-polarised): 28 to 62 s each on 16 vCPUs (AMD EPYC), summing to 11 min.", "HSE06 single point (7 atoms, 60 k-points, spin-polarised): 43 min on 16 vCPUs (AMD EPYC).", "HSE06 DFPT permittivity and Born charges with their ground state (7 atoms, 60 k-points, spin-polarised): 8.1 h on 32 vCPUs (AMD EPYC).", "PBEsol+U single point, 7 runs (7 atoms, spin-polarised): from 7 s (45 k-points, light settings) to 39 s (288 k-points) on 4 vCPUs (AMD EPYC), summing to 91 s.", "PBEsol+U single point (7 atoms, 648 k-points, spin-polarised): 24 s on 16 vCPUs (AMD EPYC).", "PBEsol+U search for the lowest filling of the orbitals, 3 runs (7 atoms, 30 k-points, spin-polarised, light settings): 7 to 9 s each on 4 vCPUs (AMD EPYC), summing to 24 s.", "PBEsol+U single point with band energies, 4 runs (7 atoms, spin-polarised): from 20 s (648 k-points, bands at 15 k-points) to 38 s (648 k-points, bands at 415 k-points) on 16 vCPUs (AMD EPYC), summing to 1.7 min.", "PBEsol+U single point with band energies, 3 runs (7 atoms, 288 k-points, spin-polarised): from 39 s (bands at 51 k-points) to 49 s (bands at 71 k-points) on 4 vCPUs (AMD EPYC), summing to 2.2 min.", "PBEsol+U DFPT permittivity and Born charges with their ground state (7 atoms, 288 k-points, 3,234-point k-mesh for the density and further k-points of its own for the field's response, spin-polarised): 6.5 min on 32 vCPUs (Intel Xeon).", "PBEsol+U relaxation, 2 runs (7 atoms, spin-polarised): 16 s (135 k-points, 7 steps) and 17 s (288 k-points, 2 steps) on 16 vCPUs (AMD EPYC).", "Together these used 281 vCPU-hours."]}}